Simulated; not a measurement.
{"step": "H2* → 2 H*", "covered_by": "CH2CHCH2*, 3 in the cell, or 2.7 a nm²", "face": "Mo(110)", "about": "Part of a network of reactions for the thermal atomic layer deposition of Mo on itself. The slab was cut from the crystal at rev-vdW-DF2's lattice (a = 3.149 Å), and is 6.7 Å thick, with its lowest 50% of atoms held. In rev-vdW-DF2's tests of this slab with Cl, CO and an adatom, a finer k-mesh than the energies' moved an energy of adsorption by up to 0.03 eV (1.5%), a wider cell (where the site was the same) by 0.02 eV (0.8%), and more held layers by 0.02 eV (0.9%), where the percentages are of those energies' mean size. ", "method": "Plane-wave PAW DFT in our DFT code. rev-vdW-DF2 made the structures and vibrations, from starts that learned potentials proposed, and r²SCAN+rVV10, optB88-vdW and RPBE are single points on those structures. optB88-vdW is close kin to rev-vdW-DF2, so their agreement shows little. RPBE has no dispersion, so it binds large fragments too weakly, to the slab and to each other. A star marks what is adsorbed. Energies are electronic, with no zero-point energy unless they say so. PET-MAD ran with D3 dispersion. The slab is Mo64, with its lowest 32 atoms held, in a cell of 1.12 nm² by 22.5 Å, with a dipole correction. Its k-mesh is 2×2 shifted for structures and 3×3 for energies, which are extrapolated from a Gaussian smearing of 0.2 eV. Each energy had a search for lower electronic states. rev-vdW-DF2's also tested for a magnet, and the other methods have spin only where it found one. In a bond or a structure the slab's atoms are marked (s) and the layer's (l), and z is from the slab's highest atom under the layer alone. Atoms count as bonded within 1.22 times the sum of their covalent radii plus 0.1 Å, and hollows of different stacking aren't told apart. Wavenumbers are with the slab held still, so by the reduced mass the stretch of a bond to one of its atoms is too low, by up to about half where that atom is much the lighter. The layer is held still too, so the stretch of a heavy atom's bond to one of its light atoms can be several times too low. The layer's copies are spectators, and whatever the equation names is added to them. Every structure has that same count, which stay whole on the slab but are arranged anew, and its energy is taken against the layer alone, as its own search arranged it, which needn't be the lowest way. What is added can squeeze the spectators into the rest of a small cell, which can cost more than on a wide face at this coverage. Only a metal atom that is added, bare or in a complex, may bond to spectators, and not if one of its ligands is their like. Any other bond to one counts as another species, and so as another step. Whether such a layer would form, or last at a process's temperature, isn't tested here. Each reactant and product is at its lowest found, in a cell of its own with the whole layer. But H2* was sought by landing the free molecule, so a lower form may lie behind a barrier. A path may pass through such a form, and the values still count from the given one.", "the_layer_alone_in_rev-vdW-DF2": {"copies_by_their_bonds": {"C to 1 Mo; C to 2 Mo; C to 3 Mo; H to 1 Mo (×2)": 2, "C to 1 Mo; C to 3 Mo (×2); H to 1 Mo (×2)": 1}}, "search": "The learned potential PET-MAD began 18 scans and 40 guesses with the bonds half made, tried tops in 112 further arrangements of the spectators, and refined the lowest. DFT tried 3 of its lowest paths, and a lower one may exist. Moves between sites, of the spectators too, are taken to be faster than the step.", "known_errors": ["Against 15 barriers of small molecules on Ru, Rh, Ir and NiAl, derived from measurements (three are those of functionals that match molecular beams, one of them RPBE), the mean absolute error was 0.41 eV (46% of the mean size) in rev-vdW-DF2, 0.50 (55%) in r²SCAN+rVV10, 0.35 (39%) in optB88-vdW and 0.16 (18%) in RPBE. On average rev-vdW-DF2 put the 7 from the gas 0.56 eV (77%) too low, the 5 splittings on the surface 0.29 eV (31%) too low and the 3 recombinations 0.28 eV (22%) too high. In rev-vdW-DF2, 29 differences between them of over 0.2 eV (0.87 on average) were 58% off, and 86% had the right sign. So rev-vdW-DF2 missed our pass mark (0.2 eV and 25%, with differences under 50% off and 85% right in sign). RPBE met it. Trends between faces are barely tested. No measured case had a halogen, a precursor or a large ligand, or was on Mo or a silicide.", "That check is of clean faces. Among spectators only two values were checked, water's binding among O on Ru and CO's barrier to burning among O on Rh (with 0.44 of a layer, against the measured 0.5), and the mean absolute error was 0.18 eV (20% of the mean size) in rev-vdW-DF2, 0.33 (37%) in r²SCAN+rVV10, 0.18 (21%) in optB88-vdW and 0.27 (30%) in RPBE. These are too few for a pass.", "A lower arrangement may exist. A fragment that is no step's reactant has seldom had such a start.", "Of 161 random states and tops on covered faces, a search twice as long from another seed found one lower by over 0.1 eV for 29 (18%), by 1.12 eV at most, and only a higher one for 25. It found one for 1 of the 2 that had none.", "In 14 random cases with no spin in the narrower cells, VASP's r²SCAN+rVV10 gave the saddles' heights over their two ends within 0.008 eV of this program's on average (1.0% of their mean size), and 0.04 eV at worst."], "outcome": "The top is a saddle that was converged on DFT's forces, with a negative curvature along its mode. DFT relaxations from its two sides gave the structures before and after it. Those could stop at 0.05 eV/Å, so either may be a shelf and no true minimum.", "top_above_the_reactants_eV": {"covered": {"rev-vdW-DF2": 0.01, "r²SCAN+rVV10": 0.0, "optB88-vdW": 0.02, "RPBE": 0.01, "range": "0.02 eV, of values near zero (0.02 eV without RPBE)"}, "clean": {"rev-vdW-DF2": 0.07, "r²SCAN+rVV10": 0.05, "optB88-vdW": 0.09, "RPBE": 0.07}}, "top_above_the_free_molecule_eV": {"covered": {"rev-vdW-DF2": -0.4, "r²SCAN+rVV10": -0.53, "optB88-vdW": -0.33, "RPBE": -0.15, "range": "0.38 eV, 108% of their mean size (0.20 eV without RPBE)", "signs": "agree"}, "clean": {"rev-vdW-DF2": -0.33, "r²SCAN+rVV10": -0.45, "optB88-vdW": -0.27, "RPBE": -0.14}}, "top_above_the_products_eV": {"covered": {"rev-vdW-DF2": 1.02, "r²SCAN+rVV10": 1.12, "optB88-vdW": 1.01, "RPBE": 1.0, "range": "0.12 eV, 12% of their mean size (0.11 eV without RPBE)"}, "clean": {"rev-vdW-DF2": 1.08, "r²SCAN+rVV10": 1.18, "optB88-vdW": 1.08, "RPBE": 1.02}}, "reaction_energy_eV": {"covered": {"rev-vdW-DF2": -1.01, "r²SCAN+rVV10": -1.12, "optB88-vdW": -0.99, "RPBE": -0.99, "range": "0.13 eV, 13% of their mean size (0.13 eV without RPBE)", "signs": "agree"}, "clean": {"rev-vdW-DF2": -1.01, "r²SCAN+rVV10": -1.13, "optB88-vdW": -0.99, "RPBE": -0.95}}, "rise_of_the_top_from_the_clean_face_eV": {"rev-vdW-DF2": -0.06, "r²SCAN+rVV10": -0.08, "optB88-vdW": -0.06, "RPBE": -0.02, "range": "0.06 eV, of values near zero (0.02 eV without RPBE)", "signs": "too near zero to tell"}, "entrance": "PET-MAD pressed the molecule through the layer onto the slab and lifted it off in several ways, and DFT relaxed only the highest point of the lowest one or two, with the height of its centre held and springs that keep its bonds from stretching far, which can raise it. A point whose layer then moved by over 0.8 Å is passed over, so the easiest way in may be lower. It lay 4.5 Å from the slab, and at -0.05 eV against the free molecule in rev-vdW-DF2. So no clear barrier over the gas was seen, but the potential may hide one further in.", "rates": {"about": "By transition-state theory, at kT/h over the highest in free energy of the top and the two sides, with no tunnelling, diffusion or count of equivalent paths. Where two fragments meet, a constant is per site, and is to be multiplied by both coverages. The adsorbate's atoms vibrate harmonically on a rigid slab, with imaginary modes and those under 50 cm⁻¹ raised to that, which understates the entropy of what is loosely bound. They leave out the layer's own vibrations and the entropy of its arrangements.", "°C": [200, 300, 400], "forward": {"rev-vdW-DF2_zero_point_change_to_the_top_eV": -0.06, "rev-vdW-DF2_prefactor_over_the_top_at_300_°C_per_s": "5.1e+12", "log10_rate_constant_per_s": {"rev-vdW-DF2": [13.0, 13.1, 13.1], "r²SCAN+rVV10": [13.0, 13.1, 13.1], "optB88-vdW": [13.0, 13.1, 13.0], "RPBE": [13.0, 13.1, 13.1], "range": [0.0, 0.0, 0.1], "range_without_RPBE": [0.0, 0.0, 0.1]}}, "backward": {"rev-vdW-DF2_zero_point_change_to_the_top_eV": -0.05, "rev-vdW-DF2_prefactor_over_the_top_at_300_°C_per_s": "2.4e+13", "log10_rate_constant_per_s": {"rev-vdW-DF2": [2.7, 4.8, 6.2], "r²SCAN+rVV10": [1.5, 3.8, 5.4], "optB88-vdW": [2.9, 4.9, 6.2], "RPBE": [3.0, 5.0, 6.3], "range": [1.5, 1.2, 0.9], "range_without_RPBE": [1.4, 1.1, 0.8]}}, "from_the_gas": {"about": "Of an ideal gas that is trapped at every collision, and then either leaves or takes this step, on 15 sites a nm². It assumes a free way to where the path begins, which may be a ready hole in the layer, so the real chance may be orders of magnitude lower.", "collisions_per_site_and_s_at_10_Pa": [57000.0, 52000.0, 48000.0], "log10_chance_per_collision_if_the_way_in_is_free": {"rev-vdW-DF2": [0.0, 0.0, 0.0], "r²SCAN+rVV10": [0.0, 0.0, 0.0], "optB88-vdW": [0.0, 0.0, 0.0], "RPBE": [-0.3, -0.4, -0.5], "range": [0.3, 0.4, 0.5], "range_without_RPBE": [0.0, 0.0, 0.0]}}}, "in_rev-vdW-DF2": {"apart": {"H2*": "H to 1 Mo (×2)", "H*": "H to 3 Mo"}, "along_the_path": {"before": {"eV_against_the_top_on_the_structures_mesh": -0.01, "parting_H1–H2_Å": 0.89, "bonded": "H to 1 Mo (×2)"}, "top": {"eV_against_the_top_on_the_structures_mesh": 0.0, "parting_H1–H2_Å": 0.99, "bonded": "H to 1 Mo (×2)"}, "after": {"eV_against_the_top_on_the_structures_mesh": -1.01, "parting_H1–H2_Å": 2.66, "bonded": "H to 3 Mo (×2)"}}, "at_the_top": {"bonds_to_the_slab_Å": {"H1–Mo(s)": [1.85], "H2–Mo(s)": [1.83]}, "own_bonds_Å": {"H1–H2": 0.99}, "bader_charge_e": -0.31, "bader_charges_e": {"H1": -0.14, "H2": -0.17}, "work_function_eV": {"the_layer_alone": 3.64, "with_it": 3.63}, "wavenumbers_cm-1": "368i 275 426 579 1638 1683", "to_the_nearest_spectators_Å": ["H1–H(l) 2.70", "H1–H(l) 2.80", "H2–H(l) 3.25"], "structure_Å": "H1 0.00 0.00 1.54; H2 0.40 -0.89 1.75; Mo(s) 0.14 -0.91 -0.07; H(l) 2.29 1.32 2.08; H(l) -0.48 2.66 2.28; H(l) -1.12 -3.54 2.83"}}, "doubts": ["Some of these results are doubtful; see the notes after them."], "notes_on_the_results": {"doubts": ["On PET-MAD 17 of 40 starts of H2* on the clean face broke up, so it may split as it lands. Its state is only the lowest that stayed whole."]}, "run_times": ["a search for a fragment's layers with the learned potential PET-MAD (128 atoms): 2,305 s on 16 vCPUs (AMD EPYC).", "anneals by molecular dynamics, and relaxations with a learned potential, and not DFT (88 atoms): 115 s on one shared H100.", "relaxations with a learned potential, and not DFT (88 atoms): 1 s on one shared H100.", "rev-vdW-DF2 relaxation of a slab in our DFT code, 4 runs (88 atoms): 65 to 91 s each on 16 vCPUs (AMD EPYC).", "rev-vdW-DF2 single point on a slab in our DFT code, with a search for lower electronic states, 4 runs (88 to 90 atoms): 32 to 416 s each on 16 vCPUs (AMD EPYC).", "a search for a fragment's poses with the learned potential PET-MAD (66 atoms): 113 s on 16 vCPUs (AMD EPYC).", "a search for a step's saddles with the learned potential PET-MAD, 2 runs (66 to 90 atoms): 154 to 1,479 s each on 16 vCPUs (AMD EPYC).", "a search for a fragment's poses among spectators with the learned potential PET-MAD (90 atoms): 492 s on 16 vCPUs (AMD EPYC).", "rev-vdW-DF2 search for a saddle and its ends in our DFT code, with the learned potential PET-MAD choosing the steps (90 atoms): 918 s on 16 vCPUs (AMD EPYC).", "r²SCAN+rVV10 single point on a slab in our DFT code, with a search for lower electronic states, 2 runs (88 to 90 atoms): 117 to 328 s each on 16 vCPUs (AMD EPYC, Intel Xeon).", "optB88-vdW single point on a slab in our DFT code, with a search for lower electronic states, 2 runs (88 to 90 atoms): 44 to 51 s each on 16 vCPUs (AMD EPYC).", "RPBE single point on a slab in our DFT code, with a search for lower electronic states, 2 runs (88 to 90 atoms): 41 to 79 s each on 16 vCPUs (AMD EPYC, Intel Xeon).", "rev-vdW-DF2 force constants of an adsorbate by finite differences in our DFT code (90 atoms): 146 s on 16 vCPUs (AMD EPYC)."]}